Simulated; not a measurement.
{"material": "P6₃mc MoN(10-10) on Fm-3m Co(100)", "family": "joints between two conductors", "design": {"substrate": "Co Fm-3m", "film": "MoN", "fit": 1}, "method": "One abrupt interface between two stoichiometric slabs in vacuum, at 0 K, with the film strained to the substrate. Indices are on the axes of each space group's standard setting. Each crystal was relaxed beforehand in r²SCAN+rVV10 in VASP. The learned potential PET-MAD ranked its faces and endings, and with D3 chose the arrangement, and but for magnetic metals and some other magnets set the film's thinning and inner displacements and each slab's far face, which DFT holds as they are. r²SCAN+rVV10 in our DFT code (PAW, 480 eV, dipole correction) relaxed up to 6 Å on each side of the interface, and the same atoms of each slab alone, for up to three pairs of endings. The values are those of the pair with the highest work of separation less the cost of its two cuts, which is the potential's less what the bare slabs gain in DFT. That pair's bare film is then compared, by its shape, with a table, made once beforehand, of the substrates that this library's calculations relaxed for the same cut of its face. Here the most like of them lies clearly above the lowest in a cell that tiles this one, of those with no more paired anions. So the film is also started from that lowest slab, strained to fit, and relaxed and run in the same way as the search's. It ends 0.30 J/m² lower, so the work of separation, the film's bare levels and the contact potential are that film's.", "check_against_measurements": {"summary": "The works were compared with published values for 30 pairs. The 6 pairs of solid elements, whose values rest on estimated surface energies, were 0.27 J/m² off (root mean square), but the 24 of a metal on a carbide, nitride or boride, mostly measured as liquid drops and then raised by 28% (the median by which the solid metals' calculated surface energies exceed their liquids' measured surface tensions), were 1.3 J/m² too high on average, and their differences hardly beat predicting none (1.15 against 1.26 J/m²). The work functions of 41 faces, nearly all of elements, were 0.31 eV off, and 0.11 eV too low on average. Works between other compounds, and the distance, are unchecked. About a fifth of the library was added after this comparison: most of its magnets, ordered alloys and semimetals, every crystal of over 24 atoms, and those with Pr, Nd or a noble gas.", "properties": {"work of separation": {"bar": "missed, with an error in a change of 1.18 J/m², against a bar of 0.45 and 1.44 for predicting no change", "least_change_taken_as_resolved": "1.45 J/m²"}, "contact potential": {"bar": "missed, with an error in a change of 0.41 eV, against a bar of 0.30 and 0.82 for predicting no change", "least_change_taken_as_resolved": "0.45 eV"}}}, "warnings": ["Nothing tests how far the two crystals would react in time, or whether this interface could be grown. Other faces, endings or oxygen contents can give very different values."], "caution": "Some of these results are doubtful; see the notes after them.", "substrate": {"formula": "Co", "space_group": "Fm-3m", "lattice_lengths_A": [3.502, 3.502, 3.502], "face": "(100)", "cells_in_the_ending": 1, "outer_planes_before_relaxing": "Co, Co at 1.8 Å", "bare_work_function_eV": 4.47}, "film": {"formula": "MoN", "space_group": "P6_3mc", "lattice_lengths_A": [5.733, 5.733, 5.637], "face": "(10-10)", "cells_in_the_ending": 1, "outer_planes_before_relaxing": "N₂, Mo₄ at 0.8 Å, N₂ at 1.7 Å, N₂ at 2.5 Å", "on_the_relaxed_bare_face": "each element's outermost atom lies at a depth of 0.0 Å for N and 0.8 Å for Mo", "note": "The lattice lengths are the unstrained crystal's, and the bare levels the strained film's.", "bare_work_function_eV": 4.95}, "fit": "1 cell of MoN(10-10) on 5 of Co(100), with [1-210] along [01-3], in 30.7 Å² and 83 atoms; the film is strained by −1.8% and −3.4% in the plane and +3.1% along its normal", "values": {"work_of_separation_J_per_m2": 3.49, "shortest_distance_across_A": 1.82, "contact_potential_eV": 0.48}, "standard_errors": {"work_of_separation_J_per_m2": 0.01}, "definitions": {"work_of_separation_J_per_m2": "The energy to part the interface into two relaxed slabs, with the film still strained.", "shortest_distance_across_A": "The shortest distance between an atom of the substrate and one of the film.", "contact_potential_eV": "The film's work function less the substrate's, on the bare faces that join.", "standard_errors": "Rough allowances for tied endings or joined cells, a field in a slab, charge in r²SCAN's bands or a semimetal's gap on the k-mesh. They aren't statistical, and leave out the method's own error."}, "search": ["the learned potential PET-MAD, with D3's dispersion, relaxed 32 placings of 2 pairs of endings, and has a work of separation of 4.51 J/m² for this one, against its own bare slabs", "MoN ends, before relaxing and in one cell of its face, in N₂, Mo₄ at 0.8 Å, N₂ at 1.7 Å, N₂ at 2.5 Å", "the potential has no spin, and was given Ni in place of Co", "in the search, ferromagnetic Co kept its bulk's structure throughout"], "other_endings": ["with MoN ending in another arrangement of the same planes, the search's own cells rank 0.02 J/m² behind in the same DFT, and that pair was taken no further", "another pair of endings ties with the first, in this ranking or in the potential's alone, so its values could have come first"], "bonding": "shortest distance across 1.82 Å (N–Co, the film's atom first); contacts within 1.17 times their covalent radii and 0.7 Å of both atoms' shortest: N–Co 9.8 per nm² at 1.82–2.00 Å, Mo–Co 19.6 per nm² at 2.46–3.03 Å", "structure": {"cell_A": [[2.476, 4.953, 0.0], [-4.953, 2.476, 0.0], [0.0, 0.0, 40.32]], "symbols": "Co Co Co Co Co Co Co Co Co Co Co Co Co Co Co Co Co Co Co Co Co Co Co Co Co Co Co Co Co Co Co Co Co Co Co N N Mo Mo Mo Mo N N N N Mo Mo Mo Mo N N N N Mo Mo Mo Mo N N N N Mo Mo Mo Mo N N N N Mo Mo Mo Mo N N N N Mo Mo Mo Mo N N", "substrate_atoms": 35, "positions_from_the_learned_potential_A": [[-2.48, 2.48, 7.05], [-1.24, 3.71, 8.8], [-2.48, 2.48, 10.55], [-1.24, 3.71, 12.3], [-2.48, 2.48, 14.05], [-1.24, 3.71, 15.8], [-2.48, 2.48, 17.55], [-2.48, 4.95, 7.05], [-1.24, 6.19, 8.8], [-2.48, 4.95, 10.55], [-1.24, 6.19, 12.3], [-2.48, 4.95, 14.05], [-1.24, 6.19, 15.8], [-2.48, 4.95, 17.55], [0.0, 0.0, 7.05], [-3.71, 3.71, 8.8], [0.0, 0.0, 10.55], [-3.71, 3.71, 12.3], [0.0, 0.0, 14.05], [-3.71, 3.71, 15.8], [0.0, 0.0, 17.55], [0.0, 2.48, 7.05], [1.24, 3.71, 8.8], [0.0, 2.48, 10.55], [1.24, 3.71, 12.3], [0.0, 2.48, 14.05], [1.24, 3.71, 15.8], [0.0, 2.48, 17.55], [0.0, 4.95, 7.05], [-1.24, 1.24, 8.8], [0.0, 4.95, 10.55], [-1.24, 1.24, 12.3], [0.0, 4.95, 14.05], [-1.24, 1.24, 15.8], [0.0, 4.95, 17.55], [-2.97, 2.3, 33.25], [-1.86, 4.84, 33.27], [-1.21, 3.08, 32.52], [-0.06, 5.39, 32.52], [-2.35, 6.71, 32.46], [-3.65, 4.12, 32.47], [-0.62, 1.13, 31.76], [0.7, 3.56, 31.77], [-2.36, 3.54, 30.89], [-1.12, 6.02, 30.89], [-4.28, 2.96, 30.16], [-3.03, 5.42, 30.15], [-0.52, 4.16, 30.0], [-1.76, 1.71, 29.95], [0.16, 2.29, 29.15], [1.4, 4.76, 29.16], [-1.84, 4.83, 28.4], [-3.13, 2.39, 28.4], [0.08, 5.47, 27.66], [-1.2, 2.92, 27.64], [-3.64, 4.23, 27.35], [-2.44, 6.63, 27.37], [0.58, 3.63, 26.6], [-0.63, 1.13, 26.6], [-1.06, 5.99, 25.86], [-2.31, 3.51, 25.83], [-2.99, 5.43, 25.09], [-4.27, 2.91, 25.1], [-1.79, 1.68, 24.79], [-0.51, 4.2, 24.8], [1.41, 4.75, 24.04], [0.15, 2.28, 24.07], [-3.16, 2.39, 23.3], [-1.87, 4.84, 23.3], [-1.22, 2.91, 22.53], [0.07, 5.46, 22.53], [-2.43, 6.62, 22.27], [-3.65, 4.25, 22.29], [-0.6, 1.1, 21.56], [0.55, 3.64, 21.53], [-2.38, 3.53, 20.78], [-1.04, 5.94, 20.73], [-4.25, 2.88, 20.0], [-3.0, 5.51, 19.98], [-0.67, 4.06, 19.7], [-1.78, 1.73, 19.74], [0.18, 2.26, 19.3], [1.29, 4.81, 19.06]], "relaxed_positions_A": [[-2.48, 2.48, 7.05], [-1.24, 3.71, 8.8], [-2.48, 2.48, 10.55], [-1.24, 3.71, 12.3], [-2.47, 2.48, 14.05], [-1.22, 3.73, 15.77], [-2.57, 2.56, 17.55], [-2.48, 4.95, 7.05], [-1.24, 6.19, 8.8], [-2.48, 4.95, 10.55], [-1.24, 6.19, 12.3], [-2.48, 4.96, 14.05], [-1.23, 6.2, 15.79], [-2.37, 4.89, 17.52], [0.0, 0.0, 7.05], [-3.71, 3.71, 8.8], [0.0, 0.0, 10.55], [-3.71, 3.71, 12.3], [0.0, -0.0, 14.05], [-3.73, 3.72, 15.78], [-0.0, -0.09, 17.51], [0.0, 2.48, 7.05], [1.24, 3.71, 8.8], [0.0, 2.48, 10.55], [1.24, 3.71, 12.3], [0.0, 2.48, 14.04], [1.24, 3.71, 15.8], [-0.01, 2.47, 17.45], [0.0, 4.95, 7.05], [-1.24, 1.24, 8.8], [0.0, 4.95, 10.55], [-1.24, 1.24, 12.3], [0.0, 4.96, 14.04], [-1.24, 1.26, 15.78], [0.03, 5.05, 17.54], [-2.98, 2.29, 33.28], [-1.87, 4.83, 33.3], [-1.22, 3.07, 32.55], [-0.07, 5.38, 32.54], [-2.36, 6.7, 32.48], [-3.66, 4.11, 32.49], [-0.63, 1.12, 31.78], [0.69, 3.55, 31.79], [-2.37, 3.53, 30.92], [-1.13, 6.01, 30.91], [-4.29, 2.95, 30.18], [-3.04, 5.42, 30.17], [-0.53, 4.15, 30.02], [-1.77, 1.7, 29.98], [0.15, 2.28, 29.17], [1.39, 4.75, 29.18], [-1.85, 4.82, 28.43], [-3.14, 2.38, 28.43], [0.07, 5.46, 27.68], [-1.21, 2.91, 27.66], [-3.65, 4.22, 27.37], [-2.45, 6.62, 27.39], [0.57, 3.62, 26.62], [-0.64, 1.12, 26.62], [-1.07, 5.99, 25.88], [-2.32, 3.5, 25.85], [-3.0, 5.42, 25.11], [-4.28, 2.9, 25.12], [-1.8, 1.67, 24.82], [-0.52, 4.19, 24.82], [1.4, 4.74, 24.06], [0.14, 2.28, 24.12], [-3.14, 2.37, 23.3], [-1.87, 4.84, 23.32], [-1.2, 2.91, 22.57], [0.07, 5.45, 22.55], [-2.44, 6.61, 22.28], [-3.64, 4.24, 22.3], [-0.6, 1.1, 21.6], [0.56, 3.63, 21.56], [-2.38, 3.51, 20.8], [-1.06, 5.93, 20.73], [-4.28, 2.88, 20.03], [-3.01, 5.5, 19.99], [-0.68, 4.06, 19.71], [-1.79, 1.75, 19.74], [0.17, 2.25, 19.25], [1.28, 4.8, 19.08]], "largest_force_eV_per_A": 0.055}, "notes_on_the_results": {"warnings": ["Alone, the slab of MoN has rearranged, moving an atom of N by 1.5 Å. Its bare levels are that slab's, and the work is measured against it.", "The joined cell is the search's own, and wasn't started again from the lower bare film, so it may not be the lowest. A lower one would have a higher work, and could have another line-up and dipole.", "The comparison with measurements had each search's own bare slabs and joined cell, so it doesn't test a work that is found this way."]}, "run_times": ["structure search with the learned potential PET-MAD and D3 (83 atoms): 166 s on 16 vCPUs (AMD EPYC).", "r²SCAN+rVV10 relaxation of a slab in our DFT code, 5 runs (35 to 83 atoms): 106 to 777 s each on 16 vCPUs (AMD EPYC, Intel Xeon).", "r²SCAN+rVV10 single point of a slab in our DFT code, 5 runs (35 to 83 atoms): 33 to 649 s each on 16 vCPUs (AMD EPYC, Intel Xeon).", "r²SCAN+rVV10 relaxation of the film that starts from the table's slab in our DFT code (48 atoms): 423 s on 16 vCPUs (Intel Xeon).", "r²SCAN+rVV10 single point of the film that starts from the table's slab in our DFT code (48 atoms): 48 s on 16 vCPUs (Intel Xeon)."]}